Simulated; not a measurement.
{"formula": "Tl3YAc2S6", "space_group": "C2/m", "property": "effective masses", "method": {"name": "r²SCAN+rVV10 without spin–orbit coupling or phonons, as the bare bands' conductivity masses, averaged over each edge's carriers at 300 K", "program": "The DFT code and BoltzTraP2 26.3.1", "known_error": "In our tests against HSE06 with spin–orbit coupling, r²SCAN's mean masses were 8% off for the electrons of 12 semiconductors and 13% off for the holes of nine, which were mostly too light."}, "notes": ["A carrier's mass is the harmonic mean over directions.", "The distance to the next band is the least at one k-point, among the states within 0.1 eV of the edge.", "Spin–orbit coupling on its heavy atoms can change the masses markedly.", "Coordinates of k are in the reciprocal axes of the conventional cell.", "The remaining notes are on the crystal's structure and ground state.", "The gap in r²SCAN+rVV10 is typically 20 to 30% too narrow, by our tests."], "values": {"electron_mass_mₑ": 0.91, "electron_masses_by_direction_mₑ": {"at 9° from a": 0.6, "along b": 0.89, "at 9° from the normal to the ab plane": 2.0}, "electron_density_of_states_mass_mₑ": 1.6, "effective_density_of_conduction_states_at_300_K_per_cm3": 5.2e+19, "conduction_bottom_at": "near k = (0.33, 1, −0.42)", "distance_to_the_next_conduction_band_eV": 0.17, "hole_mass_mₑ": 0.41, "hole_masses_by_direction_mₑ": {"normal to the ab plane": 0.26, "along a": 0.56, "along b": 0.57}, "hole_density_of_states_mass_mₑ": 0.42, "effective_density_of_valence_states_at_300_K_per_cm3": 6.9e+18, "valence_top_at": "zone-boundary point k = (0, 0, 0.5)", "distance_to_the_next_valence_band_eV": 0.98}, "structure": {"cell": {"a": 7.412, "b": 12.804, "c": 7.758, "beta": 108.44}, "sites": [["Tl", "2a", 0, 0, 0], ["Tl", "4g", 0, 0.3335, 0], ["Y", "2d", 0, 0.5, 0.5], ["Ac", "4h", 0, 0.1667, 0.5], ["S", "4i", 0.2584, 0, 0.7137], ["S", "8j", 0.2253, 0.3441, 0.7074]], "relaxed_in": "r²SCAN+rVV10", "starting_structure": "a calculated one from the Alexandria database"}, "ground_state": {"method": "r²SCAN+rVV10", "program": "dft", "energy_above_hull_meV_per_atom": 44, "magnetic_order": "none"}, "run_times": {"this_property": ["r²SCAN+rVV10 single point with band energies, 6 runs (12 atoms, 3×3×3 k-mesh): from 11 s (bands at 53 k-points) to 52 s (bands at 320 k-points) on 16 vCPUs, summing to 2.9 min.", "r²SCAN+rVV10 single point with band energies (12 atoms, 3×3×3 k-mesh, bands at 1 k-point): 41 s on 4 vCPUs (Intel Xeon).", "BoltzTraP2, band interpolation and Boltzmann transport (12 atoms, 5 bands, 673 irreducible k-points): 22 s on 4 vCPUs (AMD EPYC).", "Together these used 51 vCPU-minutes."]}}